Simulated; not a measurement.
{"formula": "VO2", "space_group": "Pnma", "property": "core-level shift in X-ray photoemission", "of": {"line": "V 2p", "reference": "vanadium, in space group 229"}, "method": {"name": "r²SCAN without a U or spin–orbit coupling, with a core electron lifted to the Fermi level on one atom in a supercell of 72 atoms, and the valence electrons relaxed (ΔSCF). Our own script subtracts the reference crystal's result", "program": "VASP 6.6.1", "known_error": "Our only tests on magnets were ten lines of Fe, Co, Ni, NiO, Co₃Sn₂S₂, CuBi₂O₄ and VN (to which r²SCAN gives moments), of which divalent Cu's lay 1.5 eV below the measured one, and the others from 0.7 below to 0.4 above, while in ionic oxides without moments most lines were about 1 eV too high."}, "notes": ["A positive shift is a higher binding energy than the reference's. The initial-state part is from the level's depth in the ground state, and the screening part is positive where the hole is screened less well than in the reference. Satellites, vibrations and surfaces are left out.", "The level's depth is from the crystal's own cell, and the screening part from two runs of the supercell with the same settings, with the hole and without. There the hole's atom is a species of its own, and the others may have softer PAW files.", "The reference was calculated at its measured structure.", "The remaining notes are on the crystal's structure and ground state.", "A real form can lie above another if it is made at high pressure or temperature. DFT can also misrank two forms, as r²SCAN puts rutile above anatase, and hcp Co above bcc.", "r²SCAN+U can choose the wrong magnetic order, or give one to a crystal that really has none.", "A U can give moments to a compound with one d electron that really has none, as it does the metal SrVO₃, and VO₂, whose ions really pair."], "caution": "Some of these results are doubtful; see the notes after them.", "values": {"binding_energy_from_the_fermi_level_eV": 513.05, "binding_energy_shift_eV": 0.95, "initial_state_part_eV": 1.93, "screening_part_eV": -0.99, "counted_from": "the Fermi level", "reference_counted_from": "the Fermi level"}, "structure": {"cell": {"a": 9.379, "b": 2.85, "c": 4.795}, "sites": [["V", "4c", 0.1368, 0.25, 0.0767], ["O", "4c", 0.2691, 0.25, 0.3664], ["O", "4c", 0.4735, 0.25, 0.7109]], "relaxed_in": "r²SCAN+U (U = 1 eV on V)", "starting_structure": "a measured one from the Crystallography Open Database"}, "ground_state": {"method": "r²SCAN+U", "program": "our DFT code", "energy_above_hull_meV_per_atom": 81, "magnetic_order": "ferromagnetic"}, "notes_on_the_results": {"notes": ["The spins were started in the crystal's ferromagnetic order, but without its U. The reference, vanadium, is calculated with no moments allowed, so any shift includes what the moments themselves do. The calculated moment on V, if it is real, would split the line into a multiplet. That is left out, since the level is averaged over both spins, so a spectrum's tallest peak may lie elsewhere. The hole changes its atom's valence moment from 0.9 to 2.2 μB. A real line then has satellites, and this is the energy of its best screened part.", "A magnetic oxide or halide that has no gap here may be a false metal, whose orbitals can rearrange throughout the supercell once the hole lowers the symmetry, and so make the hole too cheap. A cell of 24 atoms gives the same cost within 0.1 eV, which shows no sign of such a rearrangement. It doesn't tell whether the real crystal has a gap.", "The remaining notes are on the crystal's structure and ground state.", "Started from a learned potential's guess instead, DFT relaxes the crystal into another form, with space group Pnma and 10.74 Å³ per atom, which is 27 meV per atom lower.", "The crystal lies 81 meV per atom above another structure of this formula, one from our own calculations in space group P2_1/c.", "Another structure of this formula, a measured one (COD 3000344) in space group P2_1/c, lies 72 meV per atom below the crystal.", "The crystal comes out as a metal with its U, which suits insulators: a U favours moments, and an order of charges or orbitals that would open a gap can be missed."]}, "run_times": {"this_property": ["VASP, r²SCAN ground state with its core levels, 2 runs: 14 s (1 atom, 25×25×25 k-mesh) and 7.0 min (12 atoms, 704 k-points, spin-polarised) on 16 vCPUs.", "VASP, r²SCAN ΔSCF core-level binding energy from a ground state and a core-hole run, 3 runs: from 2.9 min (27 atoms, 4×4×4 k-mesh) to 8.7 h (72 atoms, 32 k-points, spin-polarised) on 16 vCPUs, summing to 9.9 h.", "Together these used 160 vCPU-hours.", "Its runs, timed or not, include those on its reference."]}}